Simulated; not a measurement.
{"formula": "Ag5GaAl2", "space_group": "Immm", "property": "Bader charges", "method": {"name": "r²SCAN, with Bader's analysis of the density", "program": "our DFT code", "known_error": "In our tests on over 100 crystals, our DFT code's and VASP's mean charges of an element differed by 0.01 e in the median, and by about 0.3 e at most, in perchlorates, where our DFT code's match a calculation with all the electrons."}, "notes": ["Sites are numbered by element in the order of the structure's list, and are given only where an element's atoms differ by 0.05 e or more.", "A Bader charge is not an oxidation state: in a salt it's usually smaller, and in an alloy it also counts how the atoms share the space.", "Our own script averages the atoms' charges, and gives any maximum of the density on a bond between two like atoms of a non-metal or metalloid to those atoms.", "Electrons between the atoms, as in an electride, count as an atom's unless the density has a maximum there."], "structure": {"cell": {"a": 2.906, "b": 9.019, "c": 10.466}, "sites": [["Ag", "2a", 0, 0, 0], ["Ag", "8l", 0, 0.2749, 0.3651], ["Ga", "2d", 0.5, 0, 0.5], ["Al", "4i", 0, 0, 0.2632]], "relaxed_in": "r²SCAN", "starting_structure": "a calculated one from the Alexandria database"}, "values": {"mean_charges_e": {"Ag": -0.3, "Ga": -0.24, "Al": 0.87}, "charges_of_unlike_sites_e": {"Ag1": -0.23, "Ag2": -0.32}, "mean_basin_volumes_Å3": {"Ag": 18.4, "Ga": 19.9, "Al": 12.5}}, "ground_state": {"method": "r²SCAN", "program": "our DFT code", "energy_above_hull_meV_per_atom": 94, "magnetic_order": "none"}, "run_times": {"this_property": ["Our DFT code, r²SCAN single point with Bader charges (8 atoms, 648 k-points): 28 s on 4 vCPUs (Intel Xeon)."]}}